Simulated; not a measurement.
{"formula": "W3MoCr4", "space_group": "P4/mmm", "property": "plasma frequency and Fermi velocity", "method": {"name": "r²SCAN", "program": "The DFT code and BoltzTraP2 26.3.1", "known_error": "In our tests on 28 metals, its plasma frequencies missed the measured ones by 13% in the median and were mostly too high, most of all in the magnets Fe and FeSn, at 1.7 and 2.6 times the measured."}, "notes": ["BoltzTraP2 interpolated the bands from 2976 irreducible k-points. The sums over the Fermi surface are at 300 K, without spin–orbit coupling. The plasma frequency is Drude's, unscreened. All electrons are taken to have one mean free path λ, which isn't calculated. Correlations that make electrons heavier are left out.", "These are the figures of the magnetic order that is given, and can change much with that order.", "The remaining notes are on the crystal's structure and ground state.", "r²SCAN puts the magnetic metals Cr, Fe and Co too low in energy beside many of their compounds, so one that has been made can seem unstable, most of all where that element is among its competing phases."], "caution": "The crystal's structure or ground state is in some doubt; see the notes after the results.", "values": {"plasma_frequency_eV": 5.27, "rms_fermi_velocity_1e5_m_per_s": 5.61, "resistivity_times_mean_free_path_1e-16_ohm_m2": 10.5, "lowest_plasma_frequency_eV": 5.06, "highest_plasma_frequency_eV": 5.38, "resistivity_times_mean_free_path_along_best_axis_1e-16_ohm_m2": 10.3, "resistivity_times_mean_free_path_along_worst_axis_1e-16_ohm_m2": 11.1, "spin_polarisation_of_current_percent": -18}, "structure": {"cell": {"a": 3.009, "c": 12.046}, "sites": [["W", "1a", 0, 0, 0], ["W", "2g", 0, 0, 0.2501], ["Mo", "1b", 0, 0, 0.5], ["Cr", "2h", 0.5, 0.5, 0.125], ["Cr", "2h", 0.5, 0.5, 0.3754]], "relaxed_in": "r²SCAN", "starting_structure": "a calculated one from the Alexandria database"}, "ground_state": {"method": "r²SCAN", "program": "dft", "energy_above_hull_meV_per_atom": 157, "magnetic_order": "ferrimagnetic", "kind_of_order_is_decided_in_this_method": false}, "notes_on_the_results": {"notes": ["The plasma frequency is 5.38 eV in the ab plane and 5.06 along c, with a root mean square of 5.27.", "The resistivity times λ is 10.3 × 10⁻¹⁶ Ω m² in the ab plane and 11.1 along c, with a harmonic mean of 10.5.", "The mean plasma frequency is 3.38 eV for the majority spin and 4.05 eV for the minority spin, which add in squares. In these sums the two spins have 0.16 and 0.30 states per eV and atom, with root-mean-square velocities of 6.15 and 5.31 × 10⁵ m/s. With one relaxation time, the current's spin polarisation is 18%, in favour of the minority spin.", "The remaining notes are on the crystal's structure and ground state.", "The magnetic order is undecided, since the lowest states are too close to rank with confidence. DFT often gives a metal weak moments that the real one lacks, so this one's may not be real."]}, "run_times": {"this_property": ["r²SCAN single point with band energies, 14 runs (8 atoms, 768 k-points, spin-polarised): from 14 s (bands at 84 k-points) to 24 s (bands at 595 k-points) on 16 vCPUs (AMD EPYC), summing to 5.0 min.", "BoltzTraP2, band interpolation and Boltzmann transport, 5 runs (8 atoms, 16 bands): from 9 s (84 irreducible k-points) to 65 s (2,976 irreducible k-points) on 4 vCPUs (AMD EPYC), summing to 1.9 min.", "Together these used 88 vCPU-minutes."]}}